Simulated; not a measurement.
{"formula": "Ba3BiFe2O8", "space_group": "P-3m1", "property": "refractive index and optical absorption", "method": {"name": "r²SCAN+U by independent particles, moved to HSE06's gap, without excitons, local fields, phonons or spin–orbit coupling", "program": "dft", "known_error": "We have no test on magnets, and in our tests on 54 other crystals with direct gaps over 1.2 eV, it missed the refractive index measured below the gap by 3% on average."}, "notes": ["In a magnet one shift for all transitions is crude, and those within an ion's own shell, which colour many such crystals, are missing. If p, d or f levels of Bi form a band edge, spin–orbit coupling mixes them, which can brighten a weak or forbidden transition, though not one that parity forbids, and can shrink the spread between polarisations.", "The onsets share the error of HSE06's gap. In our tests on 44 magnetic insulators of 3d metals, HSE06 missed the measured gap, mostly an edge of absorption, by 0.7 eV on average, and was usually too wide.", "The remaining notes are on the crystal's structure and ground state.", "In our tests on oxides, the gap in r²SCAN with a U missed measured ones by 0.5 eV on average, and was about as often too wide as too narrow.", "r²SCAN+U can choose the wrong magnetic order, or give one to a crystal that really has none."], "values": {"refractive_index_at_long_wavelengths": 2.33, "electronic_permittivity": 5.41, "refractive_index_at_589_nm": 2.6, "refractive_index_at_589_nm_by_polarisation": {"across c": 2.58, "along c": 2.64}, "birefringence_at_long_wavelengths": 0.162, "birefringence_at_589_nm": 0.059, "abbe_number": null, "onset_of_direct_absorption_at_1_per_μm_eV": 1.74, "onset_above_band_gap_eV": 0.25, "onset_of_direct_absorption_at_10_per_μm_eV": 1.9, "direct_absorption_at_589_nm_per_μm": 15, "efficiency_of_an_ideal_solar_cell_0.5_μm_thick_by_direct_absorption_percent": 23.6}, "structure": {"cell": {"a": 5.978, "c": 7.561}, "sites": [["Ba", "1a", 0, 0, 0], ["Ba", "2d", "1/3", "2/3", 0.3421], ["Bi", "1b", 0, 0, 0.5], ["Fe", "2d", "1/3", "2/3", 0.7898], ["O", "2d", "1/3", "2/3", 0.0252], ["O", "6i", 0.1686, 0.8314, 0.6829]], "relaxed_in": "r²SCAN+U (U = 2.5 eV on Fe)", "starting_structure": "a calculated one from the Alexandria database"}, "ground_state": {"method": "r²SCAN+U", "program": "dft", "energy_above_hull_meV_per_atom": 74, "magnetic_order": "antiferromagnetic"}, "notes_on_the_results": {"notes": ["Every transition is moved up by 0.58 eV, which makes the least direct gap 1.64 eV, as in HSE06. The band gap in HSE06 is 1.49 eV, and without phonons nothing is absorbed between the two.", "The transition across r²SCAN+U's least direct gap is forbidden or nearly so: its Kane energy 2|p|²/m is under 0.01 eV. The first transition at that point whose mean Kane energy is 1 eV or more lies 0.23 eV higher.", "Some polarisation reaches 1 per μm at 1.72 eV, and at 1.84 eV all of them do, a spread of 0.12 eV. By axis, it is first reached at 1.84 eV across c and 1.72 eV along c.", "Up to 9 eV, the mean ε₂, smoothed by 0.1 eV, has 5 peaks, of which the lowest in energy and the most prominent are 5.0 at 2.6 eV, 2.8 at 3.6 eV, 3.8 at 5.6 eV and 4.4 at 7.3 eV.", "Light of 589 nm lies above the direct gap, so the index there is the real part of a complex one, which we haven't tested and which can change fast with the wavelength. The mean index doesn't rise from 656 nm to 486, where it is 3.07 and 2.73, so it has no Abbe number.", "Sunlight (AM1.5G) offers 29.2 mA/cm² above the band gap of 1.49 eV, of which a film 500 nm thick on a mirror, with no reflection at its front, absorbs 21.6 by direct transitions. With only the radiative loss of a perfect absorber with that gap, a film's efficiency would be 23.6%."]}, "run_times": {"this_property": ["HSE06 single point with band energies (28 atoms, 36 k-points, bands at 4 k-points, spin-polarised): 70 s on 32 vCPUs (AMD EPYC).", "PBEsol+U single point (28 atoms, 9 k-points, spin-polarised): 11 s on 4 vCPUs (AMD EPYC).", "HSE06 single point (28 atoms, 36 k-points, spin-polarised): 55 s on 16 vCPUs (AMD EPYC).", "r²SCAN+U single point with independent-particle optics (28 atoms, 144 k-points, 270 bands, k·p interpolation between the k-points, spin-polarised): 1.8 min on 16 vCPUs (AMD EPYC).", "r²SCAN+U single point with independent-particle optics (28 atoms, 144 k-points, 1 k-point for the optics, 88 empty bands, spin-polarised): 39 s on 16 vCPUs (AMD EPYC).", "Together these used 91 vCPU-minutes."]}}